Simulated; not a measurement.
{"material": "Fm-3m NdTe(100) on R-3m PtCoO₂(11-20)", "family": "joints between two conductors", "design": {"substrate": "PtCoO2", "film": "NdTe", "fit": 1}, "method": "One abrupt interface between two stoichiometric slabs in vacuum, at 0 K, with the film strained to the substrate. Indices are on the axes of each space group's standard setting. Each crystal was relaxed beforehand in r²SCAN+rVV10 in VASP. The learned potential PET-MAD ranked its faces and endings, and with D3 chose the arrangement, and but for magnetic metals and some other magnets set the film's thinning and inner displacements and each slab's far face, which DFT holds as they are. r²SCAN+rVV10 in our DFT code (PAW, 480 eV, dipole correction) relaxed up to 6 Å on each side of the interface, and the same atoms of each slab alone, for up to three pairs of endings. The values are those of the pair with the highest work of separation less the cost of its two cuts, which is the potential's less what the bare slabs gain in DFT.", "check_against_measurements": {"summary": "The works were compared with published values for 30 pairs. The 6 pairs of solid elements, whose values rest on estimated surface energies, were 0.27 J/m² off (root mean square), but the 24 of a metal on a carbide, nitride or boride, mostly measured as liquid drops and then raised by 28% (the median by which the solid metals' calculated surface energies exceed their liquids' measured surface tensions), were 1.3 J/m² too high on average, and their differences hardly beat predicting none (1.15 against 1.26 J/m²). The work functions of 41 faces, nearly all of elements, were 0.31 eV off, and 0.11 eV too low on average. Works between other compounds, and the distance, are unchecked. About a fifth of the library was added after this comparison: most of its magnets, ordered alloys and semimetals, every crystal of over 24 atoms, and those with Pr, Nd or a noble gas.", "properties": {"work of separation": {"bar": "missed, with an error in a change of 1.18 J/m², against a bar of 0.45 and 1.44 for predicting no change", "least_change_taken_as_resolved": "1.45 J/m²"}, "contact potential": {"bar": "missed, with an error in a change of 0.41 eV, against a bar of 0.30 and 0.82 for predicting no change", "least_change_taken_as_resolved": "0.45 eV"}}}, "warnings": ["The 4f electrons of Nd are held in the core, as for a trivalent atom, by pslibrary's PAW files with an added f projector that was set by agreement with VASP.", "Nothing tests how far the two crystals would react in time, or whether this interface could be grown. Other faces, endings or oxygen contents can give very different values."], "substrate": {"formula": "PtCoO2", "space_group": "R-3m", "lattice_lengths_A": [2.815, 2.815, 17.819], "face": "(11-20)", "cells_in_the_ending": 1, "outer_planes_before_relaxing": "PtCoO₂, PtCoO₂ at 1.4 Å, PtCoO₂ at 2.8 Å", "on_the_relaxed_bare_face": "each element's outermost atom lies at a depth of 0.0 Å for O, 0.1 Å for Co and 0.2 Å for Pt", "bare_work_function_eV": 4.86}, "film": {"formula": "NdTe", "space_group": "Fm-3m", "lattice_lengths_A": [6.339, 6.339, 6.339], "face": "(100)", "cells_in_the_ending": 1, "outer_planes_before_relaxing": "NdTe, NdTe at 3.2 Å", "on_the_relaxed_bare_face": "each element's outermost atom lies at a depth of 0.0 Å for Te and 0.6 Å for Nd", "note": "The lattice lengths are the unstrained crystal's, and the bare levels the strained film's.", "bare_work_function_eV": 3.26}, "fit": "3 cells of NdTe(100) on 2 of PtCoO₂(11-20), with [001] along [1-10-1], in 57.9 Å² and 96 atoms; the film is strained by +0.9% and −4.7% in the plane and +0.5% along its normal", "values": {"work_of_separation_J_per_m2": 2.56, "shortest_distance_across_A": 2.27, "contact_potential_eV": -1.6}, "standard_errors": {}, "definitions": {"work_of_separation_J_per_m2": "The energy to part the interface into two relaxed slabs, with the film still strained.", "shortest_distance_across_A": "The shortest distance between an atom of the substrate and one of the film.", "contact_potential_eV": "The film's work function less the substrate's, on the bare faces that join."}, "search": ["the learned potential PET-MAD, with D3's dispersion, relaxed 32 placings, and has a work of separation of 2.79 J/m² for this one", "PtCoO₂ ends, before relaxing and in one cell of its face, in PtCoO₂, PtCoO₂ at 1.4 Å, PtCoO₂ at 2.8 Å", "NdTe ends, before relaxing and in one cell of its face, in NdTe, NdTe at 3.2 Å", "the potential has no spin, and was given La in place of Nd"], "other_endings": [], "bonding": "shortest distance across 2.27 Å (Nd–O, the film's atom first); contacts within 1.17 times their covalent radii and 0.7 Å of both atoms' shortest: Nd–O 10.4 per nm² at 2.27–3.03 Å, Nd–Co 3.5 per nm² at 2.67 Å, Te–Co 3.5 per nm² at 2.68 Å, Nd–Pt 6.9 per nm² at 2.79–3.13 Å, Te–Pt 1.7 per nm² at 2.83 Å", "structure": {"cell_A": [[1.625, 5.94, 0.0], [-9.753, 0.0, 0.0], [0.0, 0.0, 38.4]], "symbols": "Co Pt O O Co Pt O O Co Pt O O Co Pt O O Co Pt O O Co Pt O O Co Pt O O Co Pt O O Co Pt O O Co Pt O O Co Pt O O Co Pt O O Co Pt O O Co Pt O O Co Pt O O Co Pt O O Co Pt O O Co Pt O O Nd Te Nd Te Nd Te Nd Te Nd Te Nd Te Nd Te Nd Te Nd Te Nd Te Nd Te Nd Te", "substrate_atoms": 72, "positions_from_the_learned_potential_A": [[-4.88, 0.0, 7.32], [-1.62, 2.97, 7.44], [-1.7, 4.93, 7.27], [-1.55, 1.01, 7.27], [-0.81, 5.94, 8.58], [-4.06, 2.97, 8.62], [0.78, 4.96, 8.63], [-4.03, 0.98, 8.63], [-4.88, 0.0, 10.04], [-1.62, 2.97, 10.1], [-1.63, 4.98, 10.04], [-1.62, 0.96, 10.04], [-2.44, 0.0, 11.44], [-4.06, 2.97, 11.47], [0.81, 4.98, 11.44], [-4.06, 0.96, 11.44], [-4.88, 0.0, 12.84], [-1.63, 2.97, 12.84], [-1.63, 4.97, 12.84], [-1.63, 0.97, 12.84], [-0.81, 5.94, 14.24], [-4.08, 2.96, 14.24], [0.82, 4.98, 14.26], [-4.07, 0.96, 14.26], [-3.27, 5.92, 15.68], [-1.63, 2.97, 15.52], [-1.63, 4.97, 15.61], [-1.62, 0.97, 15.61], [-0.81, 5.93, 17.03], [-4.12, 2.95, 17.05], [0.84, 5.0, 17.11], [-4.08, 0.93, 17.12], [-3.15, 5.8, 18.61], [-1.62, 2.96, 18.16], [-1.51, 4.91, 18.4], [-1.74, 1.01, 18.4], [-0.0, 0.0, 7.32], [-6.5, 2.97, 7.44], [-6.58, 4.93, 7.27], [-6.43, 1.01, 7.27], [-5.69, 5.94, 8.58], [-8.94, 2.97, 8.62], [-4.09, 4.96, 8.63], [-8.91, 0.98, 8.63], [-9.75, 0.0, 10.04], [-6.5, 2.97, 10.1], [-6.5, 4.98, 10.04], [-6.5, 0.96, 10.04], [-7.31, 0.0, 11.44], [-8.94, 2.97, 11.47], [-4.06, 4.98, 11.44], [-8.94, 0.96, 11.44], [-9.75, 0.0, 12.84], [-6.5, 2.97, 12.84], [-6.5, 4.97, 12.84], [-6.5, 0.97, 12.84], [-5.69, 5.94, 14.26], [-8.92, 2.98, 14.24], [-4.07, 4.97, 14.25], [-8.93, 0.97, 14.25], [-9.74, 0.02, 15.68], [-6.5, 2.97, 15.67], [-6.5, 4.98, 15.69], [-6.51, 0.96, 15.69], [-5.69, 5.94, 17.13], [-8.88, 2.98, 17.05], [-4.09, 4.92, 17.08], [-8.91, 1.02, 17.08], [-0.1, 0.12, 18.6], [-6.5, 2.97, 18.52], [-6.6, 5.01, 18.55], [-6.41, 0.91, 18.56], [-2.73, 4.94, 30.61], [-3.54, 1.97, 31.13], [-3.53, 1.97, 27.74], [-2.72, 4.94, 27.51], [-2.72, 4.97, 24.32], [-3.51, 1.99, 24.34], [-3.55, 2.0, 19.9], [-2.75, 4.98, 21.13], [-0.56, 0.98, 30.61], [0.25, 3.95, 31.13], [0.26, 3.95, 27.74], [-0.56, 0.98, 27.51], [-0.55, 0.95, 24.32], [0.25, 3.93, 24.34], [0.26, 3.96, 19.93], [-0.51, 0.96, 21.13], [-6.52, 2.96, 30.61], [-5.7, 5.93, 31.13], [-5.7, 5.93, 27.74], [-6.52, 2.96, 27.51], [-6.51, 2.96, 24.39], [-5.69, 5.93, 24.33], [-5.69, 5.94, 20.47], [-6.52, 2.97, 21.28]], "relaxed_positions_A": [[-4.88, 0.0, 7.32], [-1.62, 2.97, 7.44], [-1.7, 4.93, 7.27], [-1.55, 1.01, 7.27], [-0.81, 5.94, 8.58], [-4.06, 2.97, 8.62], [0.78, 4.96, 8.63], [-4.03, 0.98, 8.63], [-4.88, 0.0, 10.04], [-1.62, 2.97, 10.1], [-1.63, 4.98, 10.04], [-1.62, 0.96, 10.04], [-2.44, 0.0, 11.44], [-4.06, 2.97, 11.47], [0.81, 4.98, 11.44], [-4.06, 0.96, 11.44], [-4.88, 0.0, 12.84], [-1.63, 2.97, 12.84], [-1.63, 4.97, 12.84], [-1.63, 0.97, 12.84], [-0.81, 5.94, 14.25], [-4.08, 2.96, 14.24], [0.82, 4.97, 14.26], [-4.07, 0.97, 14.26], [-3.26, 5.92, 15.69], [-1.63, 2.97, 15.54], [-1.63, 4.96, 15.63], [-1.62, 0.97, 15.63], [-0.81, 5.94, 17.06], [-4.11, 2.96, 17.04], [0.84, 5.0, 17.12], [-4.09, 0.93, 17.12], [-3.14, 5.84, 18.66], [-1.63, 2.97, 18.19], [-1.51, 4.93, 18.45], [-1.74, 1.0, 18.45], [-0.0, 0.0, 7.32], [-6.5, 2.97, 7.44], [-6.58, 4.93, 7.27], [-6.43, 1.01, 7.27], [-5.69, 5.94, 8.58], [-8.94, 2.97, 8.62], [-4.09, 4.96, 8.63], [-8.91, 0.98, 8.63], [-9.75, 0.0, 10.04], [-6.5, 2.97, 10.1], [-6.5, 4.98, 10.04], [-6.5, 0.96, 10.04], [-7.31, 0.0, 11.44], [-8.94, 2.97, 11.47], [-4.06, 4.98, 11.44], [-8.94, 0.96, 11.44], [-9.75, 0.0, 12.84], [-6.5, 2.97, 12.84], [-6.5, 4.97, 12.84], [-6.5, 0.97, 12.84], [-5.69, 5.94, 14.26], [-8.93, 2.98, 14.25], [-4.07, 4.97, 14.25], [-8.94, 0.97, 14.25], [-9.74, 0.02, 15.69], [-6.5, 2.97, 15.66], [-6.5, 4.98, 15.68], [-6.5, 0.96, 15.68], [-5.69, 5.94, 17.11], [-8.9, 2.98, 17.04], [-4.09, 4.93, 17.06], [-8.91, 1.01, 17.06], [-0.11, 0.09, 18.66], [-6.5, 2.97, 18.47], [-6.59, 5.01, 18.53], [-6.42, 0.93, 18.53], [-2.72, 4.95, 30.56], [-3.53, 1.98, 31.08], [-3.53, 1.98, 27.68], [-2.72, 4.95, 27.45], [-2.72, 4.96, 24.28], [-3.51, 1.98, 24.37], [-3.54, 1.91, 19.92], [-2.78, 4.94, 21.16], [-0.55, 0.99, 30.56], [0.26, 3.96, 31.08], [0.27, 3.96, 27.68], [-0.55, 0.99, 27.45], [-0.54, 0.96, 24.28], [0.26, 3.94, 24.37], [0.27, 4.03, 19.93], [-0.47, 1.0, 21.16], [-6.51, 2.97, 30.56], [-5.7, 5.94, 31.08], [-5.69, 5.94, 27.68], [-6.51, 2.97, 27.45], [-6.5, 2.96, 24.36], [-5.69, 5.93, 24.37], [-5.69, 5.94, 20.4], [-6.51, 2.97, 21.31]], "largest_force_eV_per_A": 0.033}, "run_times": ["structure search with the learned potential PET-MAD and D3 (96 atoms): 196 s on 16 vCPUs (Intel Xeon).", "r²SCAN+rVV10 relaxation of a slab in our DFT code, 3 runs (24 to 96 atoms): 74 to 451 s each on 16 vCPUs (Intel Xeon).", "r²SCAN+rVV10 single point of a slab in our DFT code, 3 runs (24 to 96 atoms): 52 to 427 s each on 16 vCPUs (Intel Xeon)."]}